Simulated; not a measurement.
{"formula": "NiGa3", "space_group": "Pnma", "property": "optical response and colour of a metal", "method": {"name": "r²SCAN", "program": "dft", "known_error": "In our tests on 21 metals, its reflectance near 633 nm missed the measured one by 4 percentage points in the median, but by 19 to 28 in copper, TiN and AuAl₂, and in an earlier test by 38 in VN."}, "notes": ["The spectrum is that of independent particles, without local fields or spin–orbit coupling. The free electrons' damping isn't calculated, but taken as 0.1 eV. The transitions between bands are smeared by 0.1 eV, and their lifetimes, which would smooth peaks and dips, are left out.", "A reflectance is a flat surface's at normal incidence, and the colour is that of its mirror reflection in daylight. They and ε are means over polarisations. The film is free-standing and has that mean ε, and the sunlight is AM1.5G. The sphere is far smaller than the wavelength, and a value for a range is a mean over photon energy. The dip is the lowest clear local minimum from 390 to 750 nm, and its place is only rough.", "The lowest plasmon is taken as the first energy at which ε₁ rises through zero with an ε₂ under 2, or under 5 if that zero is sharp. The strongest peak of energy loss can lie far higher. Over 8 eV ε₁ often grazes zero, so the plasmon can be many eV wide, and another zero could have counted. Its energy hasn't been tested against measurement."], "structure": {"cell": {"a": 6.441, "b": 7.526, "c": 4.837}, "sites": [["Ni", "4c", 0.1402, 0.25, 0.0604], ["Ga", "4c", 0.023, 0.25, 0.5705], ["Ga", "8d", 0.1663, 0.5428, 0.8463]], "relaxed_in": "r²SCAN", "starting_structure": "a guess, made by putting other elements into another crystal's structure, and relaxing or resizing it with learned potentials"}, "values": {"unscreened_plasma_energy_of_free_electrons_eV": 5.8, "least_unscreened_plasma_energy_over_polarisations_eV": 5.48, "polarisation_of_plasmon_and_onset": "along b", "lowest_plasmon_eV": 14.93, "interband_onset_eV": null, "reflectance_percent": {"450 nm": 60, "550 nm": 63, "633 nm": 65, "650 nm": 65}, "permittivity_at_633_nm": {"ε1": -5.9, "ε2": 33}, "dip_in_reflectance": {"wavelength_nm": 420, "reflectance_percent": 59}, "interband_ε2": {"0.5 eV": 55, "0.75 eV": 38, "1 eV": 36, "1.25 eV": 38, "1.5 eV": 37, "2 eV": 31, "3 eV": 21, "5 eV": 9.0}, "plasmonic_quality_−ε1/ε2_at_633_nm": 0.18, "colour_CIELAB": {"L*": 83, "a*": 0, "b*": 3, "C*": 3}, "sunlight_absorbed_by_an_opaque_piece_percent": 34, "daylight_through_a_10_nm_film_percent": 14, "width_of_hyperbolic_range_eV": 0.0, "absorption_of_a_small_sphere_in_water_um2_per_um3": {"400 to 700 nm": 11, "700 to 1350 nm": 3.7}, "mean_interband_ε2_from_800_to_2500_nm": 39}, "ground_state": {"method": "r²SCAN", "program": "dft", "energy_above_hull_meV_per_atom": 70, "magnetic_order": "none"}, "notes_on_the_results": {"notes": ["The free electrons' plasma energy is 5.80 eV (5.5 along a, 6.1 along b and 5.8 along c). The plasmon is given for light polarised along b, where the crystal conducts best. With the transitions between bands, the lowest plasmon lies at 14.93 eV, where that polarisation's ε₁ rises through zero and ε₂, with the free electrons' part, is 0.40.", "For light polarised along b, the ε₂ of the transitions between bands is already over 1 at 0.3 eV, the lowest energy that is looked at, so no onset is given. A clear window, in which it stays under 1 just above the plasmon, is looked for only where the plasmon lies under 5 eV.", "At 633 nm, depending on the polarisation, it reflects 66% along a, 65% along b and 63% along c, a contrast of 2 points by the unrounded values.", "The absorption of a small sphere of it in water has no strong, clear peak between 0.5 and 5 eV, but rises to 44 μm² per μm³ by 5 eV. The sphere's plasmon needs ε₁ near −3.5 and a small ε₂.", "From 0.93 eV to 1.83 eV, ε₁ is negative for one polarisation and positive for another. But to count as hyperbolic it has to be larger in size than ε₂ in both, and no such range is 0.05 eV wide. Within that stretch it comes nearest at 1.13 eV, where ε is 6.2 + 43i along a, −15 + 33i along b and −8.1 + 42i along c."]}, "run_times": {"this_property": ["r²SCAN single point with independent-particle optics (16 atoms, 280 k-points, 140-point k-mesh for the optics, 208 bands, k·p interpolation between the k-points): 45 s on 16 vCPUs (AMD EPYC)."]}}